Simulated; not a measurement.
{"formula": "V2WMn", "space_group": "P4/mmm", "property": "plasma frequency and Fermi velocity", "method": {"name": "r²SCAN", "program": "The DFT code and BoltzTraP2 26.3.1", "known_error": "In our tests on 28 metals, its plasma frequencies missed the measured ones by 13% in the median and were mostly too high, most of all in the magnets Fe and FeSn, at 1.7 and 2.6 times the measured."}, "notes": ["BoltzTraP2 interpolated the bands from 432 irreducible k-points. The sums over the Fermi surface are at 300 K, without spin–orbit coupling. The plasma frequency is Drude's, unscreened. All electrons are taken to have one mean free path λ, which isn't calculated. Correlations that make electrons heavier are left out.", "These are the figures of the magnetic order that is given, and can change much with that order.", "The remaining notes are on the crystal's structure and ground state.", "r²SCAN can give a metal moments that are too large, or that the real one lacks, and can choose the wrong order."], "values": {"plasma_frequency_eV": 4.37, "rms_fermi_velocity_1e5_m_per_s": 4.92, "resistivity_times_mean_free_path_1e-16_ohm_m2": 13.2, "lowest_plasma_frequency_eV": 2.77, "highest_plasma_frequency_eV": 4.99, "resistivity_times_mean_free_path_along_best_axis_1e-16_ohm_m2": 10.2, "resistivity_times_mean_free_path_along_worst_axis_1e-16_ohm_m2": 31.6}, "structure": {"cell": {"a": 3.031, "c": 6.066}, "sites": [["V", "2g", 0, 0, 0.2534], ["W", "1c", 0.5, 0.5, 0], ["Mn", "1d", 0.5, 0.5, 0.5]], "relaxed_in": "r²SCAN", "starting_structure": "a calculated one from the Alexandria database"}, "ground_state": {"method": "r²SCAN", "program": "dft", "energy_above_hull_meV_per_atom": 49, "magnetic_order": "antiferromagnetic"}, "notes_on_the_results": {"notes": ["The plasma frequency is 4.99 eV in the ab plane and 2.77 along c, with a root mean square of 4.37. On their own k-mesh, these sums have 0.42 states per eV and atom at the Fermi level.", "The resistivity times λ is 10.2 × 10⁻¹⁶ Ω m² in the ab plane and 31.6 along c, with a harmonic mean of 13.2."]}, "run_times": {"this_property": ["r²SCAN single point with band energies, 5 runs (8 atoms, 768 k-points, spin-polarised): from 11 s (bands at 84 k-points) to 23 s (bands at 320 k-points) on 16 vCPUs (AMD EPYC), summing to 84 s.", "BoltzTraP2, band interpolation and Boltzmann transport, 3 runs (8 atoms): from 7 s (14 bands, 84 irreducible k-points) to 10 s (16 bands, 432 irreducible k-points) on 4 vCPUs (Intel Xeon), summing to 25 s.", "Together these used 24 vCPU-minutes."]}}